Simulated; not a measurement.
{"formula": "Am(NO3)(SO4)·3H2O", "space_group": "P2_1/m", "property": "effective masses", "method": {"name": "r²SCAN+rVV10 without spin–orbit coupling or phonons, as the bare bands' conductivity masses, averaged over each edge's carriers at 300 K", "program": "The DFT code and BoltzTraP2 26.3.1"}, "notes": ["A carrier's mass is the harmonic mean over directions.", "The distance to the next band is the least at one k-point, among the states within 0.1 eV of the edge.", "A density-of-states mass is that of one band with both spins which would hold as many carriers.", "The moments are held in their order, which a real crystal may have lost at 300 K. Another order, even of nearly the same energy, can halve or double a heavy mass.", "Values are capped at 50 mₑ. A heavier mass is only rough, and the interpolation's noise can make it far too light.", "In reality an actinide's 5f bands are much changed by spin–orbit coupling and by correlation, which are left out, so the figures for any edge that is made of them are only a rough guide.", "Coordinates of k are in the reciprocal axes of the conventional cell.", "The remaining notes are on the crystal's structure and ground state.", "Nearly all the compounds of Am from which the hull is built are copies of like elements' compounds, so a missing competing phase is likelier than usual.", "A partly filled 5f shell has several states in r²SCAN, and a calculation can end in one that is up to 0.1 eV per atom above the lowest, with another gap and another ranking of the magnetic orders. In our tests against measurement, r²SCAN bound trivalent americium too weakly, by about 0.8 eV for each Am atom, and tetravalent by 0.4. So it can make americium divalent where it really isn't.", "The ground state's moments on americium are the spins alone, without the orbital moments that spin–orbit coupling brings. In trivalent americium, the usual kind, the orbital moment cancels the spin, so americium may really have no moment.", "r²SCAN puts the filled 5f levels of americium too high and the empty ones too low, so the real gap may be much wider than r²SCAN's, as it was by 1.5 to 2 eV in our tests of three dioxides.", "With spin–orbit coupling a gap in r²SCAN+rVV10 is usually too narrow, so it needn't be nearer the real one than the gap without.", "r²SCAN+rVV10 can choose the wrong magnetic order, or give one to a crystal that really has none."], "caution": "Some of these results are doubtful; see the notes after them.", "structure": {"cell": {"a": 6.074, "b": 6.972, "c": 8.869, "beta": 93.73}, "sites": [["N", "2e", 0.1761, 0.25, 0.0226], ["H", "4f", 0.0289, 0.0497, 0.2722], ["H", "4f", 0.1066, 0.5864, 0.4048], ["H", "4f", 0.2792, 0.6367, 0.0553], ["Am", "2e", 0.3417, 0.25, 0.7119], ["S", "2e", 0.5013, 0.25, 0.3803], ["O", "2e", 0.0798, 0.25, 0.1402], ["O", "2e", 0.2783, 0.25, 0.4409], ["O", "2e", 0.6805, 0.25, 0.8849], ["O", "2e", 0.6592, 0.25, 0.5165], ["O", "4f", 0.0208, 0.0493, 0.6609], ["O", "4f", 0.2259, 0.0958, 0.9581], ["O", "4f", 0.4726, 0.5784, 0.7136]], "relaxed_in": "r²SCAN+rVV10", "starting_structure": "a guess, made by putting other elements into another crystal's structure, with its cell estimated from like compounds, by learned potentials and a fit to DFT's volumes"}, "values": {"electron_mass_mₑ": "over 50", "electron_masses_by_direction_mₑ": {"along b": 45, "at 7° from [101]": "over 50", "at 25° from a": "over 50"}, "electron_density_of_states_mass_mₑ": 24, "effective_density_of_conduction_states_at_300_K_per_cm3": 2.9e+21, "conduction_bottom_at": "near k = (0.19, 0.36, −0.2)", "distance_to_the_next_conduction_band_of_its_spin_eV": 0.0, "distance_to_the_conduction_bottom_of_the_other_spin_eV": 1.27, "hole_mass_mₑ": "over 50", "hole_masses_by_direction_mₑ": {"along b": 24, "at 9° from a": "over 50", "at 9° from the normal to the ab plane": "over 50"}, "hole_density_of_states_mass_mₑ": 18, "effective_density_of_valence_states_at_300_K_per_cm3": 1.9e+21, "valence_top_at": "near k = (0.5, 0.39, 0)", "distance_to_the_next_valence_band_of_its_spin_eV": 0.0, "distance_to_the_valence_top_of_the_other_spin_eV": 1.87}, "ground_state": {"method": "r²SCAN+rVV10", "program": "dft", "energy_above_hull_meV_per_atom": 0, "magnetic_order": "ferromagnetic", "kind_of_order_is_decided_in_this_method": false}, "notes_on_the_results": {"notes": ["The conduction band comes within 0.02 eV of its bottom at a point near k = (0.5, 0.39, 0) too.", "Electrons, whose edge lies at a point near k = (0.19, 0.36, −0.2): 45.3 mₑ along b, 170 at 7° from [101] and 690 at 25° from a, with a harmonic mean of 100. Their band comes within 0.02 eV of that edge at a point near k = (0.5, 0.39, 0), where the gap counts as direct. Their density-of-states mass, that of one band with both spins which would hold as many carriers as all their valleys do, is 23.9 mₑ. At the edge's own wavevector, the next band of its spin lies 0.02 eV higher. Among the states within 0.1 eV of the edge, that vertical distance falls to zero. The other spin's edge lies about 1.27 eV higher.", "Holes, whose edge lies at a point near k = (0.5, 0.39, 0): 23.7 mₑ along b, 130 at 9° from a and 280 at 9° from the normal to the ab plane, with a harmonic mean of 56. Their density-of-states mass, that of one band with both spins which would hold as many carriers as all their valleys do, is 17.6 mₑ. At the edge's own wavevector, the next band of its spin lies 0.02 eV lower. Among the states within 0.1 eV of the edge, that vertical distance falls to zero. The other spin's edge lies about 1.87 eV lower.", "The gap of these bands, 0.73 eV, is well under HSE06's, 3.51, so their edges may be other states than the real ones, or have other shapes.", "The remaining notes are on the crystal's structure and ground state.", "The magnetic order is undecided, since the lowest states are too close to rank with confidence."], "on_the_method": {"known_error": "We have no test on magnets or on bands as narrow as its electrons' and holes', whose masses depend strongly on the functional, and whose real carriers often hop as small polarons."}}, "run_times": {"this_property": ["r²SCAN+rVV10 single point with band energies, 5 runs (38 atoms, 120 k-points, spin-polarised): from 95 s (bands at 1 k-point) to 4.6 min (bands at 320 k-points) on 16 vCPUs (Intel Xeon), summing to 15 min.", "BoltzTraP2, band interpolation and Boltzmann transport (38 atoms, 8 bands, 106 irreducible k-points): 4 s on 4 vCPUs (AMD EPYC).", "Together these used 3.9 vCPU-hours."]}}